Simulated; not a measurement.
{"formula": "LuAc2SbO7", "space_group": "Imma", "property": "refractive index and optical absorption", "method": {"name": "r²SCAN by independent particles, moved to HSE06's gap, without excitons, local fields, phonons or spin–orbit coupling", "program": "dft", "known_error": "In our tests on 54 crystals with direct gaps over 1.2 eV, it missed the refractive index measured below the gap by 3% on average, while Abbe numbers were about a quarter too high, and absorption near the edge was often only half the measured."}, "notes": ["If p, d or f levels of Sb form a band edge, spin–orbit coupling mixes them, which can brighten a weak or forbidden transition, though not one that parity forbids, and can shrink the spread between polarisations.", "r²SCAN puts lutetium's filled 4f level too high, so it may form the valence top here or mix into it, where a real crystal's doesn't.", "The remaining notes are on the crystal's structure and ground state.", "The gap in r²SCAN is typically 20 to 30% too narrow, by our tests.", "With spin–orbit coupling a gap in r²SCAN is usually too narrow, so it needn't be nearer the real one than the gap without."], "caution": "Some of these results are doubtful; see the notes after them.", "structure": {"cell": {"a": 7.771, "b": 7.819, "c": 11.013}, "sites": [["Lu", "4c", 0.25, 0.25, 0.25], ["Ac", "4a", 0, 0, 0], ["Ac", "4d", 0.25, 0.25, 0.75], ["Sb", "4b", 0, 0, 0.5], ["O", "4e", 0, 0.25, 0.1542], ["O", "4e", 0, 0.25, 0.5605], ["O", "4e", 0, 0.25, 0.8723], ["O", "16j", 0.1868, 0.0338, 0.378]], "relaxed_in": "r²SCAN", "starting_structure": "a guess, made by putting other elements into another crystal's structure, and relaxing or resizing it with learned potentials"}, "values": {"refractive_index_at_long_wavelengths": 1.94, "electronic_permittivity": 3.77, "refractive_index_at_589_nm": 1.97, "birefringence_at_long_wavelengths": 0.002, "birefringence_at_589_nm": 0.002, "abbe_number": 44, "onset_of_direct_absorption_at_1_per_μm_eV": 4.29, "onset_above_band_gap_eV": 0.28, "onset_of_direct_absorption_at_10_per_μm_eV": 5.69, "direct_absorption_at_589_nm_per_μm": 0, "efficiency_of_an_ideal_solar_cell_0.5_μm_thick_by_direct_absorption_percent": 0.0}, "ground_state": {"method": "r²SCAN", "program": "dft", "energy_above_hull_meV_per_atom": 0, "magnetic_order": "none"}, "notes_on_the_results": {"notes": ["Every transition is moved up by 1.16 eV, which makes the least direct gap 4.14 eV, as in HSE06. The band gap in HSE06 is 4.01 eV, and without phonons nothing is absorbed between the two.", "The transition across r²SCAN's least direct gap, at Γ, is weak: its Kane energy 2|p|²/m is 0.55 eV, as a mean over polarisations (1.7 along a, 0.00 along b and 0.00 along c). The first transition at that point whose mean Kane energy is 1 eV or more lies 0.99 eV higher.", "Some polarisation reaches 1 per μm at 4.19 eV, and at 4.87 eV all of them do, a spread of 0.69 eV. By axis, it is first reached at 4.19 eV along a, 4.30 eV along b and 4.87 eV along c.", "Up to 11 eV, the mean ε₂, smoothed by 0.1 eV, has a peak of 5.9 at 10.1 eV.", "Spin–orbit coupling, which is left out, narrows the least direct gap by 0.15 eV, and may move the onsets by as much.", "The onsets share the error of HSE06's gap. In our tests on crystals other than halides to which it gave 4 to 6 eV, HSE06 missed 14 measured band gaps by 0.4 eV on average, nearly always too narrow, and 28 edges of absorption by as much, either way."]}, "run_times": {"this_property": ["HSE06 single point with band energies (22 atoms, 3×3×3 k-mesh, bands at 4 k-points): 36 s on 32 vCPUs (Intel Xeon).", "r²SCAN single point with independent-particle optics, 2 runs (22 atoms, 48 k-points): 48 s (1 k-point for the optics, 94 empty bands) and 29 min (128 empty bands, k·p interpolation between the k-points) on 4 vCPUs (Intel Xeon).", "Together these used 2.3 vCPU-hours."]}}